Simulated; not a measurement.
{"formula": "Y4MgV3O12", "space_group": "P-1", "property": "surface energy and band edges", "of": {"face": "(1 0 0)", "terminations": ["half a plane of O, with O at 0.09 Å and O at 0.54 Å beneath it as cut", "half a plane of O, with 2 O at 0.56 Å beneath it as cut"]}, "method": {"name": "r²SCAN+U (U = 1 eV on V) on a slab", "program": "dft"}, "notes": ["The cut leaves half of one plane on each side, and a face that ends in a whole plane can have very different values.", "The slab's two sides differ, so its energy and stress are their means, and any pair of numbers is in the order of the terminations.", "In the slab, the orbitals that have a U started from the crystal's own filling. The free atoms were slightly shaken. The outer ions' other fillings weren't searched, and one may lie lower.", "The slab is bare and stoichiometric. A learned potential (PET-OMat) chose its cut and starting positions, from which r²SCAN+U relaxed it, with its middle held.", "The remaining notes are on the crystal's structure and ground state.", "In our tests on oxides, the gap in r²SCAN with a U missed measured ones by 0.5 eV on average, and was about as often too wide as too narrow.", "r²SCAN+U can choose the wrong magnetic order, or give one to a crystal that really has none."], "caution": "Some of these results are doubtful; see the notes after them.", "values": {"mean_surface_energy_J_per_m2": null, "ionisation_energy_eV": null, "electron_affinity_eV": null}, "structure": {"cell": {"a": 5.261, "b": 5.584, "c": 7.62, "alpha": 90.12, "beta": 89.83, "gamma": 91.22}, "sites": [["Y", "2i", 0.0254, 0.5736, 0.7508], ["Y", "2i", 0.4916, 0.0635, 0.7498], ["Mg", "1a", 0, 0, 0], ["V", "1b", 0, 0, 0.5], ["V", "1e", 0.5, 0.5, 0], ["V", "1h", 0.5, 0.5, 0.5], ["O", "2i", 0.1065, 0.0422, 0.2535], ["O", "2i", 0.1916, 0.3038, 0.558], ["O", "2i", 0.2088, 0.3161, 0.9464], ["O", "2i", 0.3145, 0.7988, 0.556], ["O", "2i", 0.3158, 0.7968, 0.943], ["O", "2i", 0.3841, 0.5414, 0.2451]], "relaxed_in": "r²SCAN+U (U = 1 eV on V)", "starting_structure": "a guess, made by putting other elements into another crystal's structure, and relaxing or resizing it with learned potentials", "slab": {"atoms": 80, "thickness_A": 10.5, "surface_cell": {"a": 7.62, "b": 11.17, "gamma": 89.9}}}, "ground_state": {"method": "r²SCAN+U", "program": "dft", "energy_above_hull_meV_per_atom": 1, "magnetic_order": "antiferromagnetic"}, "notes_on_the_results": {"notes": ["Those differ slightly, which adds to the error of any difference between the runs, and can by itself fail a check.", "The slab, or the cell that it's set against, may not have kept the crystal's state of spins and orbitals. So its figures are unreliable, and none is given as a value.", "The cut breaks 15.3 Y–O (2.21 to 2.69 Å), 5.9 V–O (1.87 to 2.07 Å) and 3.5 Mg–O (2.08 to 2.10 Å) bonds per nm², for the two new faces together."], "on_the_method": {"known_error": "None applies, since it gives no value."}}, "run_times": {"this_property": ["The learned potential PET-OMat, first guess at the structure, which DFT may not use (40 atoms): 9 s on 4 vCPUs (AMD EPYC).", "The learned potential PET-OMat, screening and relaxations of candidate slabs, 5 runs: from 1.7 min (at most 96 atoms, 1 face) to 12 min (at most 200 atoms, 8 faces) on 16 vCPUs (AMD EPYC), summing to 23 min.", "r²SCAN+U relaxation in a fixed cell, 8 runs (spin-polarised): from 4.7 min (40 atoms, 84 k-points, 6 steps) to 29 min (80 atoms, 20 k-points, cell with vacuum, 12 steps) on 16 vCPUs, summing to 93 min.", "r²SCAN+U single point, 17 runs (spin-polarised): from 47 s (40 atoms, 84 k-points) to 53 min (120 atoms, 16 k-points, cell with vacuum) on 16 vCPUs (Intel Xeon), summing to 3.5 h.", "r²SCAN+U single point, 2 runs (120 atoms, spin-polarised, cell with vacuum): 37 min (48 k-points) and 39 min (40 k-points) on 32 vCPUs (Intel Xeon).", "r²SCAN+U single point, out of memory (120 atoms, 56 k-points, spin-polarised, cell with vacuum): 7 s on 32 vCPUs (Intel Xeon).", "r²SCAN+U single point with band energies, 3 runs (spin-polarised): from 23 s (40 atoms, 16 k-points, bands at 1 k-point) to 10 min (120 atoms, 16 k-points, bands at 20 k-points, cell with vacuum) on 16 vCPUs (Intel Xeon), summing to 11 min.", "HSE06 single point (40 atoms, 16 k-points, spin-polarised): 1.8 min on 16 vCPUs (AMD EPYC).", "HSE06 single point, with its SCF unconverged (80 atoms, 9 k-points, spin-polarised, cell with vacuum): 21 min on 32 vCPUs (Intel Xeon).", "HSE06 single point (80 atoms, 9 k-points, spin-polarised, cell with vacuum): 3.8 h on 32 vCPUs (Intel Xeon).", "r²SCAN+U relaxation in a fixed cell (80 atoms, 6 k-points, spin-polarised, cell with vacuum, 11 steps): 98 min on 16 vCPUs (Intel Xeon).", "Together these used 290 vCPU-hours.", "These runs were for 6 cuts of its faces together."]}}